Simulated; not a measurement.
{"formula": "Ca3PbS4", "space_group": "Pmmm", "property": "refractive index and optical absorption", "method": {"name": "r²SCAN with spin–orbit coupling, by independent particles, with the shift that would give HSE06's gap without the coupling, and without excitons, local fields or phonons", "program": "dft", "known_error": "In our tests it missed 15 measured gaps of compounds of Tl, Pb or Bi by 0.4 eV on average, mostly too low, and eight refractive indices were 4% too high."}, "notes": ["Each transition is smeared by 0.1 eV, which limits how well an onset is placed.", "The remaining notes are on the crystal's structure and ground state.", "The gap in r²SCAN is typically 20 to 30% too narrow, by our tests.", "With spin–orbit coupling a gap in r²SCAN is usually too narrow, so it needn't be nearer the real one than the gap without."], "caution": "Some of these results are doubtful; see the notes after them.", "structure": {"cell": {"a": 4.074, "b": 5.782, "c": 8.195}, "sites": [["Ca", "1a", 0, 0, 0], ["Ca", "2t", 0.5, 0.5, 0.2471], ["Pb", "1c", 0, 0, 0.5], ["S", "1e", 0, 0.5, 0], ["S", "1g", 0, 0.5, 0.5], ["S", "2s", 0.5, 0, 0.238]], "relaxed_in": "r²SCAN", "starting_structure": "a calculated one, made by putting other elements into a structure from the Materials Project or the Crystallography Open Database and relaxing it with the learned potential PET-OMat"}, "values": {"refractive_index_at_long_wavelengths": 2.53, "electronic_permittivity": 6.43, "refractive_index_at_589_nm": 2.98, "refractive_index_at_589_nm_by_polarisation": {"along a": 2.63, "along b": 3.59, "along c": 2.64}, "birefringence_at_long_wavelengths": 0.294, "birefringence_at_589_nm": 0.962, "abbe_number": null, "onset_of_direct_absorption_at_1_per_μm_eV": 2.12, "onset_above_band_gap_eV": 0.05, "onset_of_direct_absorption_at_10_per_μm_eV": 2.38, "direct_absorption_at_589_nm_per_μm": 0.82, "efficiency_of_an_ideal_solar_cell_0.5_μm_thick_by_direct_absorption_percent": 19.7}, "ground_state": {"method": "r²SCAN", "program": "dft", "energy_above_hull_meV_per_atom": 17, "magnetic_order": "none"}, "notes_on_the_results": {"notes": ["Every transition is moved up by 0.28 eV, which without the coupling would make the least direct gap 2.85 eV, as in HSE06. The coupling narrows r²SCAN's least direct gap by 0.77 eV, to 1.80 eV, which the shift makes 2.07 eV. The band gap is taken as 2.07 eV too, since the change in r²SCAN's would leave the one in HSE06 at 2.25 eV, above that direct gap.", "The absorption at 589 nm is rough: near that height above the edge, a sum on this k-mesh without the coupling is up to 100% off the converged absorption. The absorption that is given below without the coupling is the converged one.", "Some polarisation reaches 1 per μm at 2.07 eV, and at 2.38 eV all of them do, a spread of 0.31 eV. By axis, it is first reached at 2.33 eV along a, 2.07 eV along b and 2.38 eV along c.", "Up to 9 eV, the mean ε₂, smoothed by 0.1 eV, has peaks of 5.4 at 2.6 eV and 9.3 at 5.3 eV.", "Light of 589 nm lies above the direct gap, so the index there is the real part of a complex one, which we haven't tested and which can change fast with the wavelength. The mean index rises by 0.2601 from 656 to 486 nm, for an Abbe number of 7.6, which doesn't count, since the crystal absorbs at or near those wavelengths.", "Sunlight (AM1.5G) offers 13.0 mA/cm² above the band gap of 2.07 eV, of which a film 500 nm thick on a mirror, with no reflection at its front, absorbs 12.1. With only the radiative loss of a perfect absorber with that gap, a film's efficiency would be 19.7%.", "Without the coupling, by the same functional and shift, absorption would reach 1 per μm at 2.85 eV, which is 0.18 eV above its band gap of 2.67 eV; the spread between polarisations would be 0.51 eV; the index at 589 nm would be 2.68; the Abbe number would be 7.2; a film's efficiency would be 5.9%."]}, "run_times": {"this_property": ["r²SCAN single point (8 atoms, 48 k-points): 5 s on 4 vCPUs (Intel Xeon).", "HSE06 single point with band energies (8 atoms, 64 k-points, bands at 3 k-points): 23 s on 16 vCPUs (Intel Xeon).", "r²SCAN+SOC single point with band energies (8 atoms, 48 k-points, with a search for the band edges over many further k-points): 13 s on 16 vCPUs (Intel Xeon).", "r²SCAN+SOC single point with independent-particle optics (8 atoms, 108 k-points, 6,912-point k-mesh for the optics, 170 bands): 7.2 min on 16 vCPUs (AMD EPYC).", "r²SCAN single point with independent-particle optics (8 atoms, 108 k-points, 6,912-point k-mesh for the optics, 85 bands): 38 s on 16 vCPUs (AMD EPYC).", "r²SCAN single point with independent-particle optics (8 atoms, 96 k-points, 48-point k-mesh for the optics, 85 bands, k·p interpolation between the k-points): 49 s on 4 vCPUs (Intel Xeon).", "Together these used 2.3 vCPU-hours."]}}